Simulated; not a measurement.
{"formula": "LaScO3", "space_group": "Pnma", "property": "point defect", "of": {"defect": "Pr on La's site"}, "method": {"name": "HSE06 supercell at one k-point, with the atoms held where r²SCAN left them after a search in PBEsol, and corrected for its size, with the 4f electrons of Pr held in the core, as many as Pr³⁺ has", "program": "VASP 6.6.1, with our DFT code for the band gap and the permittivities, and pydefect 0.10.1 for the correction", "known_error": "This sort of defect wasn't checked systematically, but donors' levels deeper than 0.1 eV were 0.3 eV from measured ones on average, and anion vacancies' 0.5 eV; any level at which the 4f shell of Pr gains or loses an electron is missing, and so is any charge that needs one."}, "notes": ["Charges from +2 to −2 were calculated, in a supercell of 80 atoms whose images lie 11.4 Å apart. There, at one mean-value k-point, away from Γ, VASP relaxed 15 defect structures with PBEsol, and then, with r²SCAN, the best at each charge that the defect held. A relaxation stops, often at its first step in the second functional, once it is predicted to gain under 4 meV more in the first or 8 meV in the second, and that gain is counted. One that runs out of steps may have up to 50 meV left. The size correction (after Kumagai and Oba) uses a static permittivity of 29 to 31 by axis.", "An electron that might trap itself beside it wasn't sought.", "The remaining notes are on the crystal's structure and ground state.", "The gap in r²SCAN is typically 20 to 30% too narrow, by our tests."], "caution": "Some of these results are doubtful; see the notes after them.", "values": {"stable_charges": null, "transition_levels": null}, "structure": {"cell": {"a": 5.796, "b": 8.097, "c": 5.678}, "sites": [["La", "4c", 0.0438, 0.25, 0.4891], ["Sc", "4a", 0, 0, 0], ["O", "4c", 0.4679, 0.25, 0.598], ["O", "8d", 0.2042, 0.5522, 0.7043]], "relaxed_in": "r²SCAN", "starting_structure": "a measured one from the Crystallography Open Database"}, "ground_state": {"method": "r²SCAN", "program": "our DFT code", "energy_above_hull_meV_per_atom": 0, "magnetic_order": "none"}, "notes_on_the_results": {"notes": ["VASP then ran HSE06 on three of the defect's structures and on the perfect cell, with the atoms held. Those are the states that were stable in r²SCAN or might become so, and the hybrid hasn't tested any other charge. The valence-band top is the perfect cell's highest level, moved by r²SCAN's step from its k-point to the true top, and the gap of 5.8 eV is HSE06's by our DFT code.", "Its levels in HSE06 aren't settled, since the study in r²SCAN, with self-interaction taken out, traps a hole on it, and the hybrid binds it less than that study does, and by under 0.6 eV if at all, on a structure from that study.", "Counting from the valence-band top, the study from r²SCAN's energies, in the same gap, has (+1/0) at 0.34 eV. That study's energy at a charge of +1 isn't plain r²SCAN's, whose self-interaction tends to spread a carrier. The trapped hole's energy is taken from its orbital, as calculated in the same structure without that carrier. Not all of that study's levels are settled.", "These further numbers aren't settled. By HSE06's own states, at +2, +1 and 0, the metastable (+1/0) lies 0.09 eV above the valence-band top, and (+2/0) lies 0.29 eV above the valence-band top."]}, "run_times": {"this_property": ["Our DFT code, r²SCAN single point (20 atoms, 36 k-points): 10 s on 4 vCPUs (AMD EPYC).", "Our DFT code, HSE06 single point with band energies (20 atoms, 24 k-points, bands at 4 k-points): 71 s on 16 vCPUs (AMD EPYC).", "Our DFT code, r²SCAN single point with band energies (20 atoms, 90 k-points, bands at 4 k-points): 12 s on 4 vCPUs (AMD EPYC).", "Our DFT code, r²SCAN DFPT Γ-point phonons, permittivity and Born charges with their ground state (20 atoms, 36 k-points, further k-points of its own for the field's response): 31 s on 16 vCPUs (AMD EPYC).", "pydefect, finite-size charge corrections, 25 runs: 2 to 5 s each on 4 vCPUs, summing to 72 s.", "Its runs, timed or not, include those on the perfect crystal, and the semilocal search for the defect's structures."]}}